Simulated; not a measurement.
{"formula": "NiS2", "space_group": "Pa-3", "property": "relaxed structure and ground state", "method": {"name": "PBE0", "program": "dft", "in_general": "The crystal is relaxed with density functional theory in a plane-wave PAW code, using PBE0, a hybrid functional with a quarter of exact exchange, with spin. DFT starts from a learned potential's guess (PET-MAD or PET-OMat) where that lies near the starting structure, and from the starting structure too where the guess goes far. A few collinear magnetic orders are tried wherever a moment survives, and the relaxation keeps the starting symmetry unless such an order lowers it. All this is at 0 K, for perfectly ordered crystals, without zero-point energy, spin–orbit coupling, a Hubbard U or long-range dispersion forces. Here r²SCAN relaxes each crystal first and searches its magnetic orders. PBE0 then relaxes it again on a coarser k-mesh, and its energy is corrected to the usual mesh by the change that r²SCAN shows between the two. In HSE06, where we tested it, that leaves an error of about 2 meV per atom in an insulator, and up to 20 in a metal. Where both functionals give a crystal no moments and a gap of over 0.15 eV, and r²SCAN shows that the coarser mesh displaces its structure, that is corrected in the same way.", "caveats": ["Elemental Ni's magnetic order and energy are in doubt, since its d orbitals have several states. In our tests in HSE06, a ferromagnet of lower symmetry lay 0.05 eV per atom below the cubic one that was compared."]}, "notes": ["Elemental Ni's magnetic order and energy are in doubt, since its d orbitals have several states. In our tests in HSE06, a ferromagnet of lower symmetry lay 0.05 eV per atom below the cubic one that was compared."], "caution": "Some of these results are doubtful; see the notes after them.", "structure": {"cell": {"a": 5.742}, "sites": [["Ni", "4a", 0, 0, 0], ["S", "8c", 0.3965, 0.3965, 0.3965]], "relaxed_in": "PBE0", "starting_structure": "a measured one from the Crystallography Open Database", "before_relaxation": {"space_group": "Pa-3", "cell": {"a": 5.686}, "sites": [["Ni", "4a", 0, 0, 0], ["S", "8c", 0.3948, 0.3948, 0.3948]]}}, "values": {"volume_Å3_per_atom": 15.78, "density_g_per_cm3": 4.31, "formation_energy_eV_per_atom": -0.626, "band_gap_eV": 3.04, "least_direct_gap_eV": 3.27, "magnetic_order": "antiferromagnetic", "net_spin_moment_μB_per_formula_unit": 0.0, "largest_atomic_spin_moment_μB": 1.52}, "measured": ["Measured at 295 K: a = 5.686 Å (Zeitschrift für Kristallographie 186, 213, 1989; COD 9008392). The relaxed volume is 3.0% larger. In the measured cell, the relaxed fractional coordinates put every atom within 0.02 Å of its measured place."], "notes_on_the_results": {"notes": ["Relaxed NiS₂: space group Pa-3, 12 atoms in the primitive cell, 15.78 Å³ per atom, 4.31 g/cm³", "Neighbours: Ni has 6 S at 2.43 Å [NiS₆ octahedron, angles 87 to 93°]. S has 1 S at 2.06 Å and 3 Ni at 2.43 Å.", "Formation energy: −0.626 eV per atom, from fcc Ni (space group Fm-3m, antiferromagnetic in the lowest state that our search found in PBE0, unlike the real metal) and orthorhombic S₈ (space group Fddd).", "Magnetism: antiferromagnetic, with no net moment. Spins are opposed in half of the Ni–Ni pairs at 4.06 Å and in all at 5.74 Å. The moments within atomic spheres, whose radii are about 0.4 of each atom's shortest bond and so grow with it, are Ni ±1.52; S ±0.12 and ±0.04 μB. r²SCAN searched the magnetic orders from eight collinear starts, and its best with opposed spins was then relaxed in PBE0, as were parallel spins. In PBE0 it lies 37 meV per Ni below them. In r²SCAN itself, the best order with opposed spins lies 90 meV per Ni below parallel spins.", "r²SCAN had relaxed the crystal to 15.39 Å³ per atom.", "In our tests HSE06 gave gaps of over 1 eV to several magnetic chalcogenides of V to Ni that may really be metals. So this one's gap may be false too, and its energy and structure are less sure than usual.", "Band gap (PBE0): 3.04 eV, indirect. The least direct gap is 3.27 eV. That is in the zone of the magnetic cell, which is twice as large as the crystal's primitive cell and folds its bands. On this structure r²SCAN's gap is 0.62 eV, and its least direct gap is 0.87 eV."], "on_the_method": {"caveats": ["In our tests HSE06 gave gaps of over 1 eV to several magnetic chalcogenides of V to Ni that may really be metals. So this one's gap may be false too, and its energy and structure are less sure than usual."]}}, "run_times": {"this_calculation": ["r²SCAN single point, 9 runs: from 9 s (12 atoms, 54 k-points, spin-polarised) to 1.7 min (12 atoms, 432 k-points, spin-polarised) on 4 vCPUs, summing to 6.6 min.", "r²SCAN single point, 11 runs (spin-polarised): from 12 s (24 atoms, 5×5×5 k-mesh, light settings) to 87 s (24 atoms, 128 k-points, light settings) on 16 vCPUs, summing to 7.5 min.", "r²SCAN relaxation, 3 runs (spin-polarised): from 39 s (24 atoms, 4×4×4 k-mesh, 5 steps) to 96 s (12 atoms, 250 k-points, 7 steps) on 16 vCPUs (Intel Xeon), summing to 3.7 min.", "PBE0 single point, 5 runs (spin-polarised): from 94 s (12 atoms, 54 k-points) to 6.6 min (24 atoms, 3×3×3 k-mesh) on 16 vCPUs, summing to 21 min.", "PBEsol+U single point, 12 runs (spin-polarised): from 6 s to 2.7 min (both of those: 12 atoms, 3×3×3 k-mesh) on 4 vCPUs (Intel Xeon), summing to 11 min.", "PBEsol+U search for the lowest filling of the orbitals, 2 runs (spin-polarised, light settings): 2.0 min (24 atoms, 2×2×2 k-mesh) and 3.5 min (12 atoms, 3×3×3 k-mesh) on 4 vCPUs (Intel Xeon).", "PBE0 relaxation, 2 runs (spin-polarised): 3.1 min (12 atoms, 54 k-points, 4 steps) and 22 min (24 atoms, 3×3×3 k-mesh, 6 steps) on 16 vCPUs.", "r²SCAN single point with band energies, 2 runs (24 atoms, 5×5×5 k-mesh, spin-polarised): 34 s (bands at 71 k-points) and 36 s (bands at 56 k-points) on 16 vCPUs (AMD EPYC).", "PBE0 single point with band energies (24 atoms, 3×3×3 k-mesh, bands at 5 k-points, spin-polarised): 6.4 min on 16 vCPUs (AMD EPYC).", "Together these used 19 vCPU-hours."]}}